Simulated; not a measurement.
{"formula": "MgIn2S4", "space_group": "Imma", "property": "relaxed structure and ground state", "method": {"name": "AM05", "program": "VASP 6.6.1", "in_general": "The crystal is relaxed with density functional theory in VASP, a plane-wave PAW code, using AM05, a GGA functional, with spin. DFT starts from a learned potential's guess (PET-MAD or PET-OMat) where that lies near the starting structure, and from the starting structure too where the guess goes far. A few collinear magnetic orders are tried wherever a moment survives, and the relaxation keeps the starting symmetry unless such an order lowers it. All this is at 0 K, for perfectly ordered crystals, without zero-point energy, spin–orbit coupling, a Hubbard U or long-range dispersion forces. VASP gives the energies, forces and stresses, and our own optimiser moves the atoms and the cell, with the stress corrected for the finite cutoff.", "caveats": ["The real crystal is a cubic spinel that is mostly inverse, with Mg and In mixed on the octahedral sites. This is an ordered model of the wholly inverse one, in Imma, whose a and b axes lie at 45° to the cube's."]}, "structure": {"cell": {"a": 7.641, "b": 7.563, "c": 10.703}, "sites": [["Mg", "4a", 0, 0, 0], ["In", "4c", 0.25, 0.25, 0.25], ["In", "4e", 0, 0.25, 0.6151], ["S", "8h", 0, 0.0124, 0.2415], ["S", "8i", 0.2278, 0.25, 0.0085]], "relaxed_in": "AM05", "starting_structure": "a guess, made by putting its elements into the structure of NiFe2O4 from the Materials Project", "before_relaxation": {"space_group": "Imma", "cell": {"a": 7.584, "b": 7.587, "c": 10.657}, "sites": [["Mg", "4a", 0, 0, 0], ["In", "4c", 0.25, 0.25, 0.25], ["In", "4e", 0, 0.25, 0.6225], ["S", "8h", 0, 0.0135, 0.2477], ["S", "8i", 0.2404, 0.25, 0.0084]]}}, "values": {"volume_Å3_per_atom": 22.09, "density_g_per_cm3": 4.1, "band_gap_eV": 1.0, "least_direct_gap_eV": 1.0, "magnetic_order": "none"}, "notes_on_the_results": {"notes": ["Relaxed MgIn₂S₄: space group Imma, 14 atoms in the primitive cell, 22.09 Å³ per atom, 4.10 g/cm³", "Neighbours: Mg has 6 S (4 at 2.57 and 2 at 2.59 Å) [MgS₆ octahedron, angles 85 to 95°]. In1 has 6 S (2 at 2.59 and 4 at 2.62 Å) [InS₆ octahedron, angles 85 to 95°]. In2 has 4 S (2 at 2.47 and 2 at 2.51 Å) [InS₄ tetrahedron, angles 105 to 115°]. S1 has 3 In (1 at 2.51 and 2 at 2.62 Å) and 1 Mg at 2.59 Å. S2 has 2 In at 2.47 and 2.59 Å and 2 Mg at 2.57 Å. The shortest Mg–Mg distance is 3.78 Å, Mg–In 3.79 Å and In–In 3.82 Å.", "Elemental S couldn't be calculated in AM05, so there is no formation energy.", "Magnetism: no moments survive from a start with parallel spins.", "Band gap (AM05): 1.00 eV, direct, at Γ. The valence bands are as high at a point near k = (0.42, 0, 0), to within 0.01 eV. Here k is in the reciprocal axes of the conventional cell."]}, "run_times": {"this_calculation": ["The learned potential PET-MAD, first guess at the structure, which DFT may not use (14 atoms): 12 s on 4 vCPUs (Intel Xeon).", "VASP, AM05 single point, 2 runs (14 atoms): 68 s (16 k-points, spin-polarised, light settings) and 2.2 min (72 k-points) on 16 vCPUs.", "The learned potential PET-OMat, finite-difference Hessian to precondition DFT's relaxation (14 atoms): 10 s on 4 vCPUs (AMD EPYC).", "VASP, AM05 relaxation (14 atoms, 3×3×3 k-mesh, 3 steps): 2.2 min on 16 vCPUs (Intel Xeon).", "VASP, AM05 single point with band energies (14 atoms, 3×3×3 k-mesh, bands at 102 k-points): 5.6 min on 16 vCPUs (Intel Xeon).", "Together these used 3.0 vCPU-hours."]}}